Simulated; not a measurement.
{"title": "HCl splitting its H–Cl bond, from starts over YF₂ and O, on fluorinated bixbyite Y₂O₃(111), with 9.3 F per nm², at site 2", "sort": "a cation's further halogenation", "process": "chemical etching, by neutral molecules or atoms in a vacuum, with no ions, light or solvent", "equation": "*YF₂ + HCl(g) → *YF₂–Cl + H (on 1 O)", "notation": "A star marks an atom that is bound to the rest of the solid, a dot a dangling bond, and (g) one molecule or atom in the gas. A cation is written with every halogen that touches it, shared ones included, and without its other anions, so that isn't its valence.", "surface": "fluorinated bixbyite Y₂O₃(111), with 9.3 F per nm².", "molecules": ["HCl, hydrogen chloride"], "series": [{"series": "A molecule parts over two of the surface's atoms (the proton's relay: none; the surface: fluorinated bixbyite Y₂O₃(111), with 9.3 F per nm²; the site: 2; the cation's halogens: F₂; the atoms to which its halves are drawn: Y and O)", "what_changes": "the etchant", "here": "HCl"}, {"series": "A molecule parts over two of the surface's atoms (the etchant: HCl; the proton's relay: none; the cation's halogens: F₂; the atoms to which its halves are drawn: a cation and O)", "what_changes": "the surface and its site", "here": "fluorinated bixbyite Y₂O₃(111), with 9.3 F per nm²; site 2, Y and O"}], "method": {"slab": "The slab was cut from the bulk crystal, with 3 trilayers, of which the lowest is held. Some of the top layer's O were each exchanged for two F, at places that were sought with the learned potential PET-MAD and ranked in r²SCAN+rVV10. That layer is a disordered oxyfluoride, with one F in six below the plane of its Y, and one in the next trilayer. Its back is bare and relaxed. For this record DFT relaxed all but the 40 held atoms of the slab's 129 (Y₄₈O₆₃F₁₈), in a periodic cell of 14.97 by 14.97 Å at 120° (1.94 nm²) that is 25 Å high. The cell's sides and the held atoms' places were set beforehand, with our DFT code, another plane-wave PAW code.", "dft": "Plane-wave PAW DFT in VASP 6.6.1, with a cutoff of 500 eV, the Γ point alone, Gaussian smearing of 0.01 eV and a dipole correction. Each gas is one molecule in a box, at the same cutoff. The PAW datasets are VASP's Cl_h, F_GW_new, H_GW, O_GW_new and Y_sv, whose projectors are applied in real space on slabs. Structures were converged on r²SCAN+rVV10's own forces, to 0.03 eV/Å unless a doubt says otherwise, by our optimiser, in which a learned potential only chooses the next point. Each energy is then a single point from a fresh start, with its total moment held at a whole number. Where a closed shell on a slab had orbitals that polarise easily, or a narrow gap, a start with opposed moments was tried too, and a triplet if that won, if the gap was narrow or, in r²SCAN+rVV10, if one atom had filled and empty levels close together. A molecule with a small gap was tried at other total moments. Other methods began from r²SCAN+rVV10's moments, and on a slab kept an open shell's total. The lowest state is given, and that search can miss a lower one. The values in HSE06-D3(BJ), rev-vdW-DF2 and RPBE are such single points on r²SCAN+rVV10's structures, and not those methods' own minima or saddles. RPBE has no dispersion term, so can put a state that dispersion binds, as it does a large adsorbed molecule, far too high. Short launches in RPBE start each run, seed its spins, and print the charges of r²SCAN+rVV10's orbitals, which they then hold still. Their energies and forces, of which VASP can warn, aren't used. HSE06's exact exchange is on VASP's coarser grid (PRECFOCK = Fast), which by an estimate puts about 1% of such cases off by 0.02 to 0.05 eV, or over 10% of a small value.", "search": "Paths were searched with the potential PET-MAD (PET-MAD-S 1.6, learned from r²SCAN without spin), with D3(BJ) added. From 4 choices of reacting atoms it relaxed 80 poses with the bonds half made, tried to climb from 5 of them to saddles, and drove the bonds from 10 other starts, and found 9 paths, repeats included. One of the lowest paths was then tried in DFT. A lower path, or another reaction altogether, may exist. Any barrier between the gas and the path's start wasn't searched for in DFT. Beside those counts, a second search from 25 new starts, with another learned potential, offered DFT one further path.", "zero_point_terms": "They are harmonic, from the vibrations of 11 atoms at and around the reacting bonds, with all the others held. DFT's are from central differences of 0.03 Å, which soften the turning of an X–H, so that a free H₂'s or HF's reads up to about 200i cm⁻¹. "}, "known_errors": ["This sort of step hasn't been checked against measurements. Where 17 saddles from the same search were set against experiments, mostly for small molecules on silicon and metals, r²SCAN+rVV10's energy from the gas was off by 0.38 eV on average (70% of their mean size), and too low in 16. These checks, and any counts of repeated searches, are from calculations in our DFT code, another code. The quickest 26 of 28 steps that were searched afresh in both codes had the same sort of outcome, though in one a search found only a part of the path. Their r²SCAN+rVV10 barriers and other energies differed by a mean 0.018 eV (under 2%), and by at most 0.05 eV but for two reaction energies (0.13 and 0.28 eV), whose searches probably found different products. The other 2 weren't compared.", "In a random 44 steps with a whole barrier, a harder search from another seed moved that by a mean 0.04 eV (3%), and lowered no highest saddle by over 0.05 eV, but in two it found only a barrier 0.3 or 0.5 eV (5 or 48%) higher. Of eight with a partial or stray path, it lowered one by 1.05 eV (75% of those barriers' mean). Of 11 with no barrier, it gave a saddle in one. ", "Energies are electronic ones, extrapolated to no smearing, with no zero-point, thermal or entropy terms and no spin–orbit coupling. They hold for this slab and coverage, and the slab's size wasn't varied for this case."], "doubts": ["Some of these results are doubtful; see the notes after them."], "reacting_bonds": {"mechanism_searched": "The molecule's Cl goes to Y. Its H is drawn towards O, but may end elsewhere.", "site_and_mechanism": "over two bonded atoms", "bonds_to_form": ["Y105–Cl130"], "bonds_to_break": ["Cl130–H131"], "pairs_that_the_search_drew_together": ["O119–H131"], "bonds_free_to_break_or_stay": ["Y105–O119"]}, "outcome": "No barrier was found along this path. DFT followed it downhill to the reacted state. It starts 0.22 eV below the reactants apart, with the gas's nearest atom 2.6 Å from one of the surface's. The gas can also stay whole, as the adsorbed complex, and the barrier from that is unknown.", "values": [{"quantity": "barrier from the path's start to its end", "definition": "No saddle was found, in r²SCAN+rVV10. The other methods didn't test that.", "eV": {"r²SCAN+rVV10": 0.0}}, {"quantity": "adsorption energy"}, {"quantity": "reaction energy", "definition": "The energy of the path's end less that of the reactants apart. It's negative where the step releases energy. The product is the minimum in which this path ends, and may not be the lowest.", "eV": {"r²SCAN+rVV10": -1.68, "HSE06-D3(BJ)": -1.71, "rev-vdW-DF2": -1.43, "RPBE": -0.93}, "agreement": "The slab's 3 methods with dispersion agree on the sign, and span 0.28 eV, or 17% of r²SCAN+rVV10's value. RPBE, without dispersion, has the same sign as r²SCAN+rVV10.", "zero_point_term_to_add_eV": {"r²SCAN+rVV10": 0.14}}], "notes": ["A separate search over sites and conformers found no product of this equation alone that lies more than 0.05 eV below this path's."], "states": {"about": "All of these are r²SCAN+rVV10's, unless a key names another method. An atom's number is its place in the cell, and a bonded neighbour is any atom within about 1.3 times the sum of the covalent radii, which at a saddle can be a mere contact. Energies count from the surface before the step, with any arriving gas far away. Stiff vibrations are the harmonic ones above 1300 cm⁻¹, of the atoms around the reacting bonds alone. A slab's gap and edges are those of the whole thin slab at its k-points, surface states and underside included, so they aren't the material's own. Where a molecule has no bound empty level, its LUMO is a state of its box. The dipole is the whole cell's, and is positive where its positive end is on top. Bader's charges are from VASP's smooth valence density, in basins that critic2 found, and in tests lay up to 0.23 e from those of our DFT code (about 6% of Si's, and 10% of H's). ", "in_order": [{"state": "the surface before the step", "is": "a minimum", "lengths_Å": {"Y105–O119": 2.22}, "bonded_neighbours_Å": {"Y105": "O86 2.20, O119 2.22, O81 2.28, O89 2.33, F116 2.29, F122 2.38", "O119": "Y100 2.16, Y98 2.21, Y105 2.22"}, "bader_charges_e": {"Y105": 2.27, "O119": -1.42}, "gap_eV": {"r²SCAN+rVV10": 3.57, "HSE06-D3(BJ)": 4.44}, "band_edges_from_the_vacuum_eV": {"r²SCAN+rVV10": {"highest_filled": -5.62, "lowest_empty": -2.05}, "HSE06-D3(BJ)": {"highest_filled": -6.3, "lowest_empty": -1.87}}, "dipole_e_Å": 0.09}, {"state": "the arriving gas", "is": "a molecule of HCl", "lengths_Å": {"Cl130–H131": 1.28}, "stiff_vibrations_per_cm": [2979], "bonded_neighbours_Å": {"Cl130": "H131 1.28", "H131": "Cl130 1.28"}, "bader_charges_e": {"Cl130": -0.3, "H131": 0.3}, "homo_lumo_gap_eV": {"r²SCAN+rVV10": 7.79, "HSE06-D3(BJ)": 8.3}}, {"state": "the adsorbed complex", "is": "a minimum off the path, the lowest that was found with the gas whole, which may lie at another site", "energy_eV": -0.38, "lengths_Å": {"Cl130–H131": 1.32, "Cl130–Y105": 3.09, "H131–F116": 1.62}, "stiff_vibrations_per_cm": [2418], "bonded_neighbours_Å": {"Y105": "O86 2.19, O119 2.21, O81 2.30, O89 2.34, F122 2.39, F116 2.42, Cl130 3.09", "F116": "Y105 2.42, Y107 2.51, Y93 2.53", "Cl130": "H131 1.32, Y105 3.09", "H131": "Cl130 1.32"}, "bader_charges_e": {"Y105": 2.25, "F116": -0.84, "Cl130": -0.42, "H131": 0.41, "sum over the atoms from the gas": -0.01}, "gap_eV": {"r²SCAN+rVV10": 3.57, "HSE06-D3(BJ)": 4.44}, "dipole_e_Å": -0.01}, {"state": "the path's start", "is": "no minimum, but the point from which DFT's free relaxation began, as the potential's search placed it", "energy_eV": -0.22, "lengths_Å": {"Y105–Cl130": 4.3, "Cl130–H131": 1.29, "O119–H131": 2.63, "Y105–O119": 2.24}}, {"state": "the path's end", "is": "a minimum", "energy_eV": -1.68, "lengths_Å": {"Y105–Cl130": 2.63, "Cl130–H131": 2.11, "O119–H131": 0.98, "Y105–O119": 2.55}, "stiff_vibrations_per_cm": [3388], "bonded_neighbours_Å": {"Y105": "O86 2.24, O89 2.28, O81 2.38, O119 2.55, F116 2.31, F122 2.39, Cl130 2.63", "O119": "H131 0.98, Y100 2.27, Y98 2.31, Y105 2.55", "Cl130": "Y105 2.63", "H131": "O119 0.98"}, "bader_charges_e": {"Y105": 2.25, "O119": -1.46, "Cl130": -0.76, "H131": 0.67, "sum over the atoms from the gas": -0.09}, "gap_eV": {"r²SCAN+rVV10": 3.55, "HSE06-D3(BJ)": 4.42}, "dipole_e_Å": -0.51}]}, "structures": {"about": "Positions in Å of the reacting groups and the atoms that hold them, with the vacuum along +z. The minima and saddles are r²SCAN+rVV10's. The slab is periodic in its plane, so two bonded atoms may be printed a cell apart.", "the path's start": "O81 1.92 1.21 12.16; O86 0.19 4.28 12.30; O89 3.56 4.28 12.38; Y98 -1.71 3.16 12.92; Y100 0.01 0.14 12.95; Y105 1.77 3.16 13.35; F116 3.63 2.13 14.20; O119 -0.08 2.06 13.99; F122 1.85 5.36 14.22; Cl130 0.50 3.53 17.45; H131 0.05 2.77 16.51", "the path's end": "O81 1.86 1.19 12.21; O86 0.17 4.20 12.36; O89 3.55 4.28 12.42; Y98 -1.78 3.18 12.87; Y100 0.02 0.02 12.87; Y105 1.84 3.20 13.48; F116 3.75 2.05 14.09; O119 -0.27 1.92 14.08; F122 1.83 5.50 14.13; Cl130 1.53 3.09 16.09; H131 0.01 2.10 15.01"}, "notes_on_the_results": {"doubts": ["The ending has many forms. This is the lowest that a search found in this cell, and an adsorbate may bring about a lower one. The slab's highest filled level lies in its lower half, about 0.6 eV inside the upper half's gap. The slab's lowest empty level lies in its lower half, about 0.6 eV inside the upper half's gap."]}, "run_times": ["search for the step's paths with the learned potential PET-MAD and D3(BJ) (131 atoms): 1,725 s on 16 vCPUs (AMD EPYC).", "starts for a second search with the learned potential PET-MAD and D3(BJ) (131 atoms): 465 s on 8 vCPUs (AMD EPYC).", "searches for saddles and their ends with a learned potential, and not DFT (131 atoms): 27 s on one shared H100.", "single points on a second search's paths with the learned potential PET-MAD and D3(BJ) (131 atoms): 129 s on 4 vCPUs (AMD EPYC).", "r²SCAN+rVV10 relaxation in VASP, with the learned potential PET-MAD choosing the steps, 5 runs (129 to 131 atoms): 976 to 5,425 s each on 32 vCPUs (AMD EPYC, Intel Xeon).", "r²SCAN+rVV10 single point in VASP, after a rough start in RPBE, 7 runs (129 to 131 atoms): 475 to 963 s each on 32 vCPUs (AMD EPYC, Intel Xeon).", "r²SCAN+rVV10 relaxation of a molecule in VASP, with the learned potential PET-MAD choosing the steps (2 atoms): 57 s on 8 vCPUs (AMD EPYC).", "r²SCAN+rVV10 single point of a molecule in VASP, after a rough start in RPBE (2 atoms): 91 s on 8 vCPUs (AMD EPYC).", "r²SCAN+rVV10 search for saddles and their ends in VASP, with the learned potential PET-MAD choosing the steps (131 atoms): 4,963 s on 32 vCPUs (AMD EPYC).", "search for the lowest product with the learned potential PET-MAD and D3(BJ) (131 atoms): 403 s on 16 vCPUs (Intel Xeon).", "rev-vdW-DF2 single point of a molecule in VASP, after a rough start in RPBE (2 atoms): 48 s on 8 vCPUs (AMD EPYC).", "RPBE single point of a molecule in VASP, after a rough start in RPBE (2 atoms): 26 s on 8 vCPUs (AMD EPYC).", "HSE06-D3(BJ) single point of a molecule in VASP, after a rough start in RPBE (2 atoms): 37 s on 8 vCPUs (AMD EPYC).", "rev-vdW-DF2 single point in VASP, after a rough start in RPBE, 3 runs (129 to 131 atoms): 520 to 871 s each on 16 vCPUs (AMD EPYC).", "RPBE single point in VASP, after a rough start in RPBE, 3 runs (129 to 131 atoms): 412 to 701 s each on 16 vCPUs (AMD EPYC).", "HSE06-D3(BJ) single point in VASP, after a rough start in RPBE, 3 runs (129 to 131 atoms): 2,234 to 2,810 s each on 32 vCPUs (AMD EPYC, Intel Xeon).", "r²SCAN+rVV10 force constants by finite differences in VASP, 3 runs (129 to 131 atoms): 9,429 to 18,205 s each on 32 vCPUs (AMD EPYC).", "r²SCAN+rVV10 force constants by finite differences in VASP (2 atoms): 359 s on 8 vCPUs (AMD EPYC)."]}